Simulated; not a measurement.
{"material": "amorphous Ge₃₀Sb₂₁S₄₉", "nominal_atomic_percent": {"Ge": 30.0, "S": 49.0, "Sb": 21.0}, "how_its_cells_were_made": "A learned potential (a NEP) cooled 6 melts of about 100 atoms (starting temperature 1200 K) at 0.7 K/ps, under 0.3 GPa, and another, PET-MAD, annealed them. VASP, in r²SCAN+rVV10 without spin, then relaxed each glass's atoms and volume at 0 K. The melts were cooled under a load, which was chosen to bring six trial glasses near their measured densities. So fast a quench leaves more disorder than a real glass has, and the composition may really crystallise or unmix.", "cell": "Number 2 of 6. One cell's values scatter about the glass's.", "atoms_in_the_cell": {"Ge": 31, "S": 51, "Sb": 22}, "structure": {"method": "A learned potential's quench, last relaxed in r²SCAN+rVV10 by our DFT code.", "cubic_cell_side_angstrom": 13.972, "positions_angstrom": {"Ge": [[10.02, 5.04, 11.51], [13.16, 5.4, 3.11], [12.39, 7.45, 1.96], [8.24, 13.24, 12.11], [2.16, 7.15, 10.99], [2.0, 8.58, 5.58], [12.82, 9.69, 1.03], [8.03, 11.0, 9.42], [4.23, 4.24, 11.66], [8.46, 7.51, 9.77], [13.68, 7.21, 8.68], [6.08, 3.94, 6.18], [4.88, 1.74, 13.85], [5.46, 10.44, 6.73], [13.61, 4.81, 13.39], [0.44, 2.27, 1.6], [2.27, 12.07, 8.42], [0.22, 13.2, 7.49], [10.0, 1.57, 2.5], [11.89, 1.88, 10.63], [2.69, 3.47, 8.8], [1.91, 7.12, 7.63], [12.35, 8.95, 6.02], [0.65, 0.56, 4.75], [0.29, 13.35, 11.86], [5.57, 5.7, 8.53], [4.2, 0.19, 5.24], [5.51, 2.47, 3.45], [9.34, 2.16, 5.92], [8.52, 2.57, 13.52], [2.15, 4.86, 4.42]], "S": [[13.34, 11.44, 2.28], [12.12, 4.22, 11.25], [11.06, 7.13, 6.17], [3.1, 8.18, 9.23], [12.31, 12.45, 12.33], [6.54, 2.37, 12.45], [7.35, 2.09, 6.87], [2.76, 5.14, 7.03], [8.98, 11.15, 11.51], [0.03, 5.56, 5.16], [10.9, 10.56, 5.63], [6.9, 8.55, 0.43], [0.47, 9.68, 13.46], [2.85, 7.25, 3.92], [0.02, 8.93, 4.51], [9.46, 0.53, 4.4], [12.38, 3.05, 0.54], [10.79, 1.77, 7.54], [13.19, 1.8, 3.58], [4.39, 3.09, 1.6], [8.54, 12.88, 8.35], [8.67, 3.94, 10.16], [3.24, 0.13, 8.82], [10.79, 13.88, 1.16], [10.13, 7.25, 11.29], [13.45, 9.38, 7.94], [1.03, 11.61, 10.52], [4.86, 13.52, 0.3], [5.97, 0.33, 3.69], [2.06, 4.88, 10.72], [5.03, 3.54, 9.5], [4.18, 2.64, 5.32], [13.71, 12.59, 5.37], [0.17, 1.48, 11.16], [12.13, 6.55, 13.87], [9.12, 4.73, 13.55], [5.56, 8.15, 6.83], [13.92, 7.57, 10.88], [3.25, 2.26, 12.44], [9.14, 9.28, 8.49], [0.82, 1.37, 6.86], [0.98, 4.7, 1.96], [1.68, 13.39, 13.57], [10.21, 4.1, 5.11], [2.49, 0.33, 3.57], [7.92, 1.96, 1.59], [10.87, 9.98, 13.94], [3.7, 9.98, 12.96], [6.88, 4.14, 3.97], [12.23, 13.02, 8.64], [10.31, 7.73, 2.85]], "Sb": [[7.41, 0.52, 9.83], [11.24, 11.85, 3.51], [3.19, 7.58, 13.5], [5.89, 6.44, 13.29], [4.84, 13.3, 10.51], [3.17, 11.01, 5.46], [12.49, 11.13, 10.16], [4.85, 10.68, 3.06], [12.34, 3.42, 6.41], [6.35, 10.29, 12.75], [5.1, 7.8, 2.82], [8.36, 5.39, 8.18], [5.39, 10.71, 9.45], [10.85, 4.15, 2.32], [6.0, 7.64, 10.71], [10.38, 0.75, 12.82], [7.14, 7.86, 4.96], [7.25, 10.78, 4.69], [9.57, 9.93, 2.01], [7.12, 12.62, 0.57], [11.52, 5.73, 8.15], [2.02, 11.17, 0.63]]}}, "density": {"method": "The volume that VASP's r²SCAN+rVV10 gave after the learned potential's quench.", "known_error": "It was about 4% under the measured density in 32 chalcogenide glasses and films.", "g_per_cm3": 4.0}, "thermal_conductivity": {"method": "Calculated by the harmonic theory of Allen and Feldman, in r²SCAN+rVV10 without spin, by our plane-wave PAW DFT code. That relaxed the cell's atoms again at its volume, to 0.003 eV/Å, and found its force constants by perturbation theory, at 300 eV and Γ. They were interpolated to 4×4×4 wavevectors, with the long-ranged forces of the Born charges. A mode's diffusivity sums its couplings to the others by the heat flux, and we gave that sum's delta function a Gaussian's standard deviation of 0.49 meV, which is four spacings of the lower half of the modes. The modes have Bose–Einstein statistics, and the structure is frozen at every temperature. Anharmonicity, the long free paths of sound waves, any electrons' heat and a film's interfaces are left out.", "known_error": "It usually reads low, and it failed its check on changes. For about 35 chalcogenide glasses and films at room temperature, it gave a median of about 0.75 of the measured value, and 0.6 to 1.15 for eight in ten. Most bulk selenides read about 0.7, as did Ge₂Sb₂Te₅, the best-measured film, while one laboratory's films and two Te-rich glasses mostly read high. It followed the changes among bulk Ge–Ga–Se glasses, but among like tellurides it did worse than assuming none. Other temperatures are unchecked, and many such glasses soften or crystallise below 600 K.", "at_300_k_w_per_m_k": 0.177, "along_x_y_and_z_at_300_k_w_per_m_k": [0.172, 0.175, 0.185], "by_temperature_w_per_m_k": {"100 K": 0.15, "150 K": 0.164, "200 K": 0.171, "250 K": 0.175, "300 K": 0.177, "400 K": 0.18, "500 K": 0.181, "600 K": 0.182}}, "dielectric_response": {"method": "Perturbation theory in r²SCAN+rVV10 by our DFT code, on one shifted k-point, with the ions' part from the harmonic modes at Γ. One soft mode can dominate that part in a cell.", "known_error": "These weren't checked against measurements, and defect levels in a quenched cell's gap can inflate them. In 99 chalcogenide cells the electronic constant was a median 6% above that of a method in VASP, and the static one 9%. In this cell, the program warned that the k-points may be too few for this response.", "electronic_dielectric_constant": 10.2, "static_dielectric_constant": 24.1, "mean_born_charges_e": {"Ge": 2.3, "S": -2.0, "Sb": 1.38}}, "run_times": ["r²SCAN+rVV10 relaxation, perturbation theory with a field and Allen–Feldman sums in our DFT code (104 atoms): 817 s on 16 vCPUs (AMD EPYC)."]}